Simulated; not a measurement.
{"formula": "MnB", "space_group": "Pnma", "property": "surface energy and work function", "of": {"face": "(2 1 0)", "termination": "B, with Mn at 0.17 Å beneath it as cut"}, "method": {"name": "r²SCAN on a slab", "program": "dft", "known_error": "In our r²SCAN tests on four faces of Fe and Ni, work functions were 0.25 to 1.0 eV too low, and Fe's mean surface energy matched measurement; other magnets' are untested."}, "notes": ["The slab was started in the crystal's magnetic order, and no other was tried at the face.", "The surface stress is rough: in our test on one face of a metal, it went from 0.8 to 1.9 N/m with the mesh and the thickness.", "The moments are sizes, for each element's outermost atoms, however deep those lie. Each is within a sphere whose radius is about 0.4 of its atom's shortest bond, so a change in that bond at the face changes the value by that alone.", "The cut breaks 42.3 Mn–Mn (2.62 to 2.96 Å), 36.2 Mn–B (2.16 to 2.20 Å) and 6.0 B–B (1.80 Å) bonds per nm², for the two new faces together.", "The slab is bare and stoichiometric. A learned potential (PET-OMat) chose its cut and starting positions, from which r²SCAN relaxed it. A reconstruction may have been missed, and no other thickness was tried.", "The remaining notes are on the crystal's structure and ground state.", "r²SCAN can give a metal moments that are too large, or that the real one lacks, and can choose the wrong order."], "structure": {"cell": {"a": 5.485, "b": 2.956, "c": 4.106}, "sites": [["Mn", "4c", 0.1749, 0.25, 0.1223], ["B", "4c", 0.0339, 0.25, 0.6162]], "relaxed_in": "r²SCAN", "starting_structure": "a measured one from the Crystallography Open Database", "slab": {"atoms": 48, "thickness_A": 12.1, "surface_cell": {"a": 4.11, "b": 8.07, "gamma": 90.0}}}, "values": {"surface_energy_J_per_m2": 2.48, "work_function_eV": 4.89, "tensile_surface_stress_averaged_over_directions_N_per_m": 2.5, "outer_atoms_move_out_from_slab_middle_A": {"B": -0.04}, "moment_within_spheres_of_topmost_atoms_μB": {"Mn": 2.97}, "their_moment_within_spheres_in_the_crystal_μB": {"Mn": 2.15}}, "ground_state": {"method": "r²SCAN", "program": "dft", "energy_above_hull_meV_per_atom": 0, "magnetic_order": "ferromagnetic"}, "run_times": {"this_property": ["The learned potential PET-OMat, screening and relaxations of candidate slabs, 3 runs (at most 96 atoms): from 22 s (1 face) to 2.1 min (14 faces) on 16 vCPUs, summing to 2.9 min.", "r²SCAN relaxation in a fixed cell, 3 runs (spin-polarised, cell with vacuum): from 97 s (24 atoms, 91 k-points, 5 steps) to 4.5 min (48 atoms, 45 k-points, 5 steps) on 16 vCPUs (AMD EPYC), summing to 8.7 min.", "r²SCAN single point, 6 runs (spin-polarised): from 34 s (8 atoms, 3,234 k-points) to 5.1 min (48 atoms, 98 k-points, cell with vacuum) on 16 vCPUs, summing to 11 min.", "Together these used 6.1 vCPU-hours.", "These runs were for 3 cuts of its faces together."]}}